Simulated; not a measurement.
{"property": "binding of a point defect to a dislocation", "host": "AlAs", "host_structure": "zinc-blende", "dislocation": "perfect 60° dislocation", "burgers_vector": "1/2⟨110⟩, 4.02 Å long", "line": "⟨110⟩", "glide_plane": "{111}", "core": "As core", "form": "glide set, with a 5/7 ring and a single period (rings as seen along the line)", "defect": "P in place of Al", "series": ["Substitutes for Al, and its vacancy, at the perfect 60° dislocation (As core) in AlAs, by defect", "P in place of Al at the dislocations of AlAs, by dislocation"], "definition": "The defect's energy in the perfect crystal less that at its best place found at the core, each over the same cell without it, so that a positive value means attraction. The defect is defined by the atoms added and removed, and may take any shape. The main value has the Fermi level at the middle of each method's own gap, and on each side the charge that HSE06 makes stable there, among those found. The cores' own bands keep their filling. The guest has left its site and is bonded to Al, as when it changes places with a neighbour, both at the core and in the perfect crystal. No start had the guest and that neighbour far apart, which may be lower still.", "cell": "A periodic cell of 576 atoms, 16.1 Å long along the line, has two straight dislocations of opposite sign. Each lies 20 Å from the nearest other, and the cell was strained to cancel its mean stress, except along the line. They were begun undissociated, and the cell is too small for widely split partials. The two cores are chemically unlike, and can carry opposite charges, which shifts each one's electrostatic potential. One dislocation takes the defect.", "method": "Plane-wave PAW DFT in our DFT code, at 0 K, with no vibrations or spin–orbit coupling. Every run has a cutoff of 330 eV (the middle of its fade, and below the program's default for many elements), with our DFT code's larger frozen core for As, and Gaussian smearing of 0.01 eV. r²SCAN relaxed the structures, at its own lattice. The values in HSE06 and a dielectric-dependent r²SCAN hybrid (12.1% exact exchange, which is 1/ε∞ in r²SCAN) are single points on those. Each supercell's energy follows our DFT code's search for lower electronic states, magnetic ones included. The reference is a perfect supercell of 576 atoms with the same length along the line. Forces are under 0.02 eV/Å, at the k-point (¼, ¼, ¼). Charged cells have Kumagai and Oba's correction, with r²SCAN's static permittivity (a mean of 10.3), and the two cells are aligned by the potential at the atoms farthest from the cores. A charge counts only where our own test finds its carriers bound to the defect, and not spread through the cell or along a core. A carrier that only a hybrid's own relaxation would trap is missed.", "search": "At the core the learned potential PET-MAD made 55 relaxations, from unlike sites and from random leaps. At each charge of the main search another learned potential relaxed 35 starts. DFT relaxed 48 structures: the lowest of those and some sites picked for their strain or bonding, and at other charges its own lowest and some with a bond opened, and some in which the guest had changed places with a neighbour, on selected bonds only. The perfect crystal was searched likewise, with 18 in DFT, some from such a change of places.", "known_errors": "This kind of calculation missed its small check against measurements. In Si, r²SCAN binds neutral O 44% and neutral B 90% more strongly than measured, and neutral Au 53% more weakly, though measurements average over sites. A weaker check of sites, mostly against images of nitride alloys, passed with 9 of 10: in eight cases in GaN, AlN and diamond (four from one experiment) r²SCAN puts the solute on the observed side of the core, as its size alone would, and in GaN it picks the dislocation that gathers more Al, but not the one that gathers more Mg. Binding energies in other hosts, and the charge levels, are unchecked. In 15 repeats, a cell with 1.8 times the atoms changed r²SCAN's binding by 0.025 eV (3%) on average, and by up to 0.08 eV (20%) for a charged dopant in GaAs. In 5, a longer line changed it by 0.016 eV (1%) on average. In 29 random cases, two searches from different seeds, one twice as wide and neither with exchanges of atoms, gave main values within 0.05 eV in 25. For a vacancy and an interstitial in SiC they differed by 0.6 and 0.7 eV (19 and 66%). In 6 cases the energy at some charge differed by over 0.1 eV, so the other charges and the levels are less sure. On 67 bindings in 14 semiconductors, r²SCAN in VASP differed by 0.024 eV (2%) on average, and at most by 0.18 eV (43%), for Cu in InP. That leaves out five in which VASP ended in another spin state, and those in which it gave no value. In 58 tests of r²SCAN, PBEsol and RPBE on small cells, these settings gave forces within 0.5% of those at 600 eV with the default cores.", "doubts": ["A charged defect's binding here includes the electrostatic potential of a charged line, which depends on the distance to the other core, and in a real crystal on its screening.", "Some of these results are doubtful; see the notes after them."], "charge": {"at_the_core": 2, "in_the_perfect_crystal": 1}, "binding_energy_eV": {"r²SCAN": 1.24, "HSE06": 1.42, "dielectric-dependent r²SCAN hybrid": 1.34}, "agreement": "All find attraction. They span 0.18 eV, or 13% of their mean size.", "by_charge": {"+2": {"r²SCAN at the core": "3 Al + 1 As at 2.35–2.42 Å, 0.0 μB", "r²SCAN in the perfect crystal": "1 As + 3 Al at 2.39–2.46 Å, 0.0 μB", "binding_eV": {"r²SCAN": 1.81, "HSE06": 1.83}}, "+1": {"r²SCAN at the core": "3 Al + 1 As at 2.35–2.68 Å, 1.0 μB", "r²SCAN in the perfect crystal": "3 Al + 1 As at 2.41–2.49 Å, 1.0 μB", "binding_eV": {"r²SCAN": 0.79}}, "0": {"r²SCAN at the core": "3 Al + 1 As at 2.32–2.77 Å, 0.0 μB", "r²SCAN in the perfect crystal": "3 Al + 1 As at 2.36–2.58 Å, 0.0 μB", "binding_eV": {"r²SCAN": 0.91, "HSE06": 0.93}}, "−1": {"r²SCAN at the core": "not calculated", "r²SCAN in the perfect crystal": "3 As at 2.43–2.44 Å, 1.0 μB, and metastable, as freeing carriers to a band gains 0.55 eV"}, "−2": {"r²SCAN at the core": "changes the other dislocation's bonds, probably by passing carriers to it", "r²SCAN in the perfect crystal": "3 As at 2.48–2.51 Å, 0.0 μB, and metastable, as freeing carriers to a band gains 0.85 eV"}}, "charge_levels": {"about": "Transitions between the charges that count, in eV above the perfect crystal's valence edge, so with no shallow, hydrogen-like ones. HSE06 has only the charges that r²SCAN makes stable, or nearly so, in or near its gap, at the core or in the crystal. The core's are given only within the window in which the clean core stays neutral, as judged by the clean array's bands and by opening or forming a bond to trap two carriers, with like trials of one. Here it's narrowed by a deeper trap, which separate runs found by relaxing a guest's charged form without the guest.", "r²SCAN": {"crystal's_gap": 1.81, "in_the_perfect_crystal": {"+2/+1": 0.33, "+1/0": 0.8}, "window": [0.59, 1.35], "at_the_core": {"+2/0": 1.02}, "binding_eV_with_the_Fermi_level_at_the_window's_ends": [1.56, 0.91]}, "HSE06": {"crystal's_gap": 2.09, "in_the_perfect_crystal": {"+2/+1": 0.63, "+1/0": 1.05}, "window": [0.83, 1.65], "at_the_core": {"+2/0": 1.29}, "binding_eV_with_the_Fermi_level_at_the_window's_ends": [1.63, 0.93]}}, "by_place": {"about": "r²SCAN's binding at each unlike place that it relaxed, with the charge 0 there and in the perfect crystal. In the crystal the guest has changed places with a neighbour, so a place where it has kept its site is omitted, unless that is the best. Where the guest has left its site, x and y are its own, and the volume is that site's.", "columns": ["x from the core's middle (Å)", "y", "the clean site's volume (% over the crystal's)", "nearest atoms", "binding (eV)"], "rows": [[4.2, -0.3, 0.1, "3 Al + 1 As at 2.32–2.77 Å", 0.91], [1.0, 6.6, 9.2, "3 Al + 1 As at 2.41–2.57 Å", 0.52], [2.4, -3.5, -6.2, "3 Al + 1 As at 2.32–2.51 Å", 0.36], [-1.0, -3.5, -6.2, "3 Al + 1 As at 2.34–2.38 Å", 0.35], [0.6, -0.1, -6.2, "2 As + 1 Al at 2.31–2.46 Å", 0.09]]}, "structures_in_r²SCAN": {"about": "Of the main states. Atoms are given in Å from the guest, with z along the line, and at the core y normal to {111}. The crystal's nearest neighbours are 2.46 Å apart. A Löwdin charge depends on its basis, and suits only a comparison of the two places.", "clean_core": {"period_ang": 4.02, "in_8.03_ang_of_line": {"rings_of_3_4_5_or_7_atoms": {"5": 2, "7": 6}, "atoms_without_their_four_usual_neighbours": {"As bonded to 2 Al and 1 As": 2, "As bonded to 3 Al and 1 As": 2}}, "shortest_and_longest_bonds_ang": {"Al–As": [2.38, 2.6], "As–As": [2.46, 2.46]}, "least_and_greatest_bond_angle_deg": [81, 135]}, "at_the_core": {"ang_from_the_core's_middle": 4.3, "side": "the extra half-plane's (compressed)", "clean_site's_Voronoi_volume_percent_over_the_crystal's": -6.2, "clean_site's_neighbours": {"As": 4}, "electron's_potential_energy_at_the_clean_site_over_the_far_atoms'_eV": 0.54, "nearest_atoms": "3 Al + 1 As at 2.35–2.42 Å", "ang_off_its_site": 2.47, "host_atoms_that_moved_over_0.3_bonds": 2, "Lowdin_charge_e": -0.23, "moment_added_to_the_cell_muB": 0.0, "charge_correction_eV": 0.27, "shape": "The guest has left its site and is bonded to Al, as when it changes places with a neighbour. The clean site is the one that it has left.", "atoms": ["P 0.00 0.00 0.00", "Al 2.09 1.03 -0.32", "Al 0.11 -2.35 0.03", "As -1.01 1.02 -1.92", "Al -1.10 0.89 1.97", "As -3.23 0.03 -1.70", "As 3.29 0.23 1.69", "As -2.16 -3.16 0.21", "As 1.55 3.44 -0.87", "As 1.25 -3.11 2.03", "As 1.28 -3.14 -1.97", "As 0.02 0.01 -3.98", "As -0.01 0.11 4.00", "As 3.32 0.23 -2.29", "As -3.29 -0.02 2.36", "As -1.58 3.27 1.94", "Al -4.27 0.90 0.40", "Al 2.16 1.07 3.70"]}, "in_the_perfect_crystal": {"nearest_atoms": "3 Al + 1 As at 2.41–2.49 Å", "ang_off_its_site": 2.55, "host_atoms_that_moved_over_0.3_bonds": 1, "Lowdin_charge_e": -0.22, "moment_added_to_the_cell_muB": 1.0, "guest's_Hirshfeld_moment_muB": 0.16, "charge_correction_eV": 0.07, "shape": "The guest has left its site and is bonded to Al, as when it changes places with a neighbour.", "atoms": ["P 0.00 0.00 0.00", "Al -1.15 0.73 -1.99", "Al -1.15 0.73 1.99", "Al 2.30 0.73 0.00", "As 0.00 -2.49 0.00", "As -1.15 3.18 -2.00", "As -1.15 3.18 2.00", "As 2.31 3.18 0.00", "As -3.47 -0.08 -2.00", "As -3.47 -0.08 2.00", "As 3.47 -0.08 -2.00", "As 3.47 -0.08 2.00", "As 0.00 -0.08 -4.01", "As 0.00 -0.08 4.01", "As -2.38 -3.40 0.00", "As 1.20 -3.40 -2.07", "As 1.20 -3.40 2.07"]}}, "notes_on_the_results": {"doubts": ["Atoms over two bonds from the defect moved by up to 1.8 Å, so the core has shifted or been rebuilt, and the value holds for one defect in each 16 Å of line."]}, "run_times": ["r²SCAN relaxation of the host alone in the dipole's cell, with a search for lower electronic states, in our DFT code (576 atoms): 31 s on one H100.", "a search of a defect's sites and shapes, with the learned potential PET-MAD, 2 runs (576 atoms): 139 to 273 s each on 16 vCPUs (AMD EPYC 9755, Intel Xeon).", "r²SCAN relaxation of the defect in the dipole's cell, with a search for lower electronic states, in our DFT code, 48 runs (576 atoms): 29 to 212 s each on one H100.", "relaxations with a learned potential, and not DFT, 9 runs (576 atoms): 3 to 9 s each on one shared H100.", "r²SCAN relaxation of the host after the guest has left, in the dipole's cell, with a search for lower electronic states, in our DFT code, 5 runs (576 atoms): 30 to 41 s each on one H100.", "HSE06 single point of the defect in the dipole's cell, with a search for lower electronic states, in our DFT code, 2 runs (576 atoms): 49 to 50 s each on one H100.", "HSE06 single point of the host alone in the dipole's cell, with a search for lower electronic states, in our DFT code (576 atoms): 49 s on one H100.", "r²SCAN relaxation of carriers that the clean core traps, in the dipole's cell, with a search for lower electronic states, in our DFT code, 8 runs (576 atoms): 31 to 216 s each on one H100.", "HSE06 single point of carriers that the clean core traps, in the dipole's cell, with a search for lower electronic states, in our DFT code, 2 runs (576 atoms): 49 to 68 s each on one H100.", "dielectric-dependent r²SCAN hybrid single point of the defect in the dipole's cell, with a search for lower electronic states, in our DFT code (576 atoms): 68 s on one H100.", "dielectric-dependent r²SCAN hybrid single point of the host alone in the dipole's cell, with a search for lower electronic states, in our DFT code (576 atoms): 70 s on one H100.", "r²SCAN relaxation of the host alone in the perfect supercell, with a search for lower electronic states, in our DFT code (576 atoms): 24 s on one H100.", "r²SCAN relaxation of the defect in the perfect supercell, with a search for lower electronic states, in our DFT code, 18 runs (576 atoms): 27 to 111 s each on one H100.", "HSE06 single point of the defect in the perfect supercell, with a search for lower electronic states, in our DFT code, 3 runs (576 atoms): 47 to 52 s each on one H100.", "HSE06 single point of the host alone in the perfect supercell, with a search for lower electronic states, in our DFT code (576 atoms): 50 s on one H100.", "dielectric-dependent r²SCAN hybrid single point of the defect in the perfect supercell, with a search for lower electronic states, in our DFT code (576 atoms): 72 s on one H100.", "dielectric-dependent r²SCAN hybrid single point of the host alone in the perfect supercell, with a search for lower electronic states, in our DFT code (576 atoms): 72 s on one H100."]}